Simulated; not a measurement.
{"series": "Crystals of Pt with 2 ligands bound by 2 O", "what_changes": "the ligands, or the crystal's form", "about": "These values are gathered from the members' own records, and the series may have further members that aren't given here. A pair of members is compared in the methods that have both. The methods disagree on it if two put it in opposite orders, each by more than any stated margin, and it's otherwise too close to tell if one is within that margin. Signs are counted likewise. A percentage is null where the mean size is within the margin. Agreement between methods doesn't show that they're right.", "quantities": [{"quantity": "the static energy of sublimation, in kJ/mol", "methods_and_checks": ["Plane-wave PAW DFT in VASP 6.6.1, at 520 eV, without spin–orbit coupling. rev-vdW-DF2 relaxed the crystal, with its cell and in its starting symmetry unless a mode at Γ proved clearly unstable, and the free molecule. r²SCAN-D4, r²SCAN+rVV10 and, in all but the dearest crystals, PBE0-D4 are single points on those structures. The compound is taken to stay this crystal and to evaporate whole: melting, other crystal forms, the loss of a ligand and decomposition weren't calculated, so a value doesn't show that it can be sublimed. In a check against measurements, rev-vdW-DF2 met our marks for enthalpies and temperatures, but missed our mark for changes between like compounds. They're mostly halides, carbonyls, cyclopentadienyls and β-diketonates, with no amide or alkoxide. Some vibrations, single points and gases' shapes were redone after its first scores. On 69 measured crystals the enthalpy's mean error was 13% in rev-vdW-DF2, 13% in r²SCAN-D4, 19% in r²SCAN+rVV10 and 11% in PBE0-D4, with biases of +8%, +3%, +17% and +3%. Part of that is the measurements', as two of one compound differ by 13% on average, in the 39 that have several. In rev-vdW-DF2 the change between 92 like pairs was off by 14 kJ/mol (81% of its mean size), with the right sign in 40 of the 53 changes of 10 kJ/mol or more. On 29, the kelvins at which a measured pressure is reached were off by 8%, 12%, 8% and 12%, in that order of methods, and the pressures by a mean 1.0, 1.6, 1.0 and 1.7 powers of ten. For the 16 metal-organics, hypothetical packings included, log10 of the calculated pressure over the measured one averaged +1.2, +1.9, +0.1 and +2.4, and 9 M(acac)3's entropies of sublimation were 12 to 20% too high, which r²SCAN+rVV10's high enthalpies offset. Hypothetical packings were off by 24% in 25 enthalpies and 15% in 6 temperatures, in rev-vdW-DF2. The worst temperature, ZrBr4's, was off by -44%."], "members": [{"member": "Pt(acac)2 (acac is CC(=O)C=C(C)[O-]) in P-1, COD 8103158", "rev-vdW-DF2": 128.9, "r²SCAN-D4": 124.3, "r²SCAN+rVV10": 138.4, "PBE0-D4": 121.9}, {"member": "Pt(C8H11O2)2 (C8H11O2 is CC(=O)C1=C([O-])CCCC1) in Pbca, hypothetical, packed as its analogue in COD 7226952", "rev-vdW-DF2": 169.5, "r²SCAN-D4": 156.9, "r²SCAN+rVV10": 176.3, "PBE0-D4": 152.8}], "agreement": {"margin": 2.0, "all methods": {"on_each_member's_sign": {"agree": 2, "disagree": 0}, "on_each_pair's_order": {"agree": 1, "disagree": 0}}, "r²SCAN-D4 against rev-vdW-DF2": {"on_each_member's_sign": {"agree": 2, "disagree": 0}, "on_each_pair's_order": {"agree": 1, "disagree": 0}, "mean_difference": -8.6, "mean_absolute_difference_as_percent_of_the_mean_size": 5.8, "mean_absolute_difference_in_changes_between_members_as_percent_of_their_mean_size": 19.7}, "r²SCAN+rVV10 against rev-vdW-DF2": {"on_each_member's_sign": {"agree": 2, "disagree": 0}, "on_each_pair's_order": {"agree": 1, "disagree": 0}, "mean_difference": 8.15, "mean_absolute_difference_as_percent_of_the_mean_size": 5.5, "mean_absolute_difference_in_changes_between_members_as_percent_of_their_mean_size": 6.7}, "PBE0-D4 against rev-vdW-DF2": {"on_each_member's_sign": {"agree": 2, "disagree": 0}, "on_each_pair's_order": {"agree": 1, "disagree": 0}, "mean_difference": -11.8, "mean_absolute_difference_as_percent_of_the_mean_size": 7.9, "mean_absolute_difference_in_changes_between_members_as_percent_of_their_mean_size": 23.9}}}]}